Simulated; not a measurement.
{"formula": "YMnInS3", "space_group": "Cmcm", "property": "effective masses", "method": {"name": "r²SCAN without spin–orbit coupling or phonons, as the bare bands' conductivity masses, averaged over each edge's carriers at 300 K", "program": "The DFT code and BoltzTraP2 26.3.1"}, "notes": ["A carrier's mass is the harmonic mean over directions.", "The distance to the next band is the least at one k-point, among the states within 0.1 eV of the edge.", "The masses are averaged over magnetic domains.", "Spin–orbit coupling on its heavy atoms can change the masses markedly.", "The moments are held in their order, which a real crystal may have lost at 300 K. Another order, even of nearly the same energy, can halve or double a heavy mass.", "The remaining notes are on the crystal's structure and ground state.", "r²SCAN can choose the wrong magnetic order, or give one to a crystal that really has none."], "caution": "Some of these results are doubtful; see the notes after them.", "structure": {"cell": {"a": 3.989, "b": 13.892, "c": 10.71}, "sites": [["Y", "4a", 0, 0, 0], ["Mn", "4c", 0, 0.4548, 0.25], ["In", "4c", 0, 0.7417, 0.25], ["S", "4c", 0, 0.0553, 0.25], ["S", "8f", 0, 0.3723, 0.0588]], "relaxed_in": "r²SCAN", "starting_structure": "a calculated one from the Open Quantum Materials Database"}, "values": {"electron_mass_mₑ": 3.5, "electron_masses_by_direction_mₑ": {"along c": 2.2, "along a": 3.4, "along b": 8.8}, "electron_density_of_states_mass_mₑ": 5.4, "effective_density_of_conduction_states_at_300_K_per_cm3": 3.1e+20, "distance_to_the_next_conduction_band_of_its_spin_eV": 0.0, "hole_mass_mₑ": 1.2, "hole_masses_by_direction_mₑ": {"along c": 1.0, "along a": 1.0, "along b": 2.1}, "hole_density_of_states_mass_mₑ": 1.8, "effective_density_of_valence_states_at_300_K_per_cm3": 5.8e+19, "distance_to_the_next_valence_band_of_its_spin_eV": 0.26}, "ground_state": {"method": "r²SCAN", "program": "dft", "energy_above_hull_meV_per_atom": 96, "magnetic_order": "antiferromagnetic"}, "notes_on_the_results": {"notes": ["The magnetic cell is twice as large as the crystal's primitive cell. That folds the bands, so the next band can be the same one, brought from another wavevector.", "The remaining notes are on the crystal's structure and ground state.", "Without a U, the gap in r²SCAN of a compound with moments on an open d shell can be several times too narrow."], "on_the_method": {"known_error": "We have no test on magnets or on bands as narrow as its electrons', whose masses depend strongly on the functional, and whose real carriers often hop as small polarons."}}, "run_times": {"this_property": ["r²SCAN single point with band energies, 7 runs (24 atoms, 72 k-points, spin-polarised): from 25 s (bands at 2 k-points) to 2.4 min (bands at 320 k-points) on 16 vCPUs (AMD EPYC), summing to 10 min.", "BoltzTraP2, band interpolation and Boltzmann transport (24 atoms, 18 bands, 746 irreducible k-points): 24 s on 4 vCPUs (AMD EPYC).", "Together these used 2.7 vCPU-hours."]}}